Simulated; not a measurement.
{"formula": "Pb3P6O6N8", "space_group": "P-3", "property": "refractive index and optical absorption", "method": {"name": "r²SCAN with spin–orbit coupling, by independent particles, with the shift that would give HSE06's gap without the coupling, and without excitons, local fields or phonons", "program": "dft", "known_error": "In our tests it missed 15 measured gaps of compounds of Tl, Pb or Bi by 0.4 eV on average, mostly too low, and eight refractive indices were 4% too high."}, "notes": ["Each transition is smeared by 0.1 eV, which limits how well an onset is placed.", "The remaining notes are on the crystal's structure and ground state.", "The gap in r²SCAN is typically 20 to 30% too narrow, by our tests.", "With spin–orbit coupling a gap in r²SCAN is usually too narrow, so it needn't be nearer the real one than the gap without."], "values": {"refractive_index_at_long_wavelengths": 2.12, "electronic_permittivity": 4.49, "refractive_index_at_589_nm": 2.18, "refractive_index_at_589_nm_by_polarisation": {"across c": 2.16, "along c": 2.2}, "birefringence_at_long_wavelengths": 0.034, "birefringence_at_589_nm": 0.038, "abbe_number": 27, "onset_of_direct_absorption_at_1_per_μm_eV": 4.19, "onset_above_band_gap_eV": 0.59, "onset_of_direct_absorption_at_10_per_μm_eV": 4.7, "direct_absorption_at_589_nm_per_μm": 0, "efficiency_of_an_ideal_solar_cell_0.5_μm_thick_by_direct_absorption_percent": 0.1}, "structure": {"cell": {"a": 7.348, "c": 6.094}, "sites": [["Pb", "1a", 0, 0, 0], ["Pb", "2d", "1/3", "2/3", 0.1154], ["P", "6g", 0.1779, 0.399, 0.6091], ["O", "6g", 0.0777, 0.365, 0.8368], ["N", "2d", "1/3", "2/3", 0.58], ["N", "6g", 0.0271, 0.3313, 0.398]], "relaxed_in": "r²SCAN", "starting_structure": "a guess, made by putting other elements into another crystal's structure, and relaxing or resizing it with learned potentials"}, "ground_state": {"method": "r²SCAN", "program": "dft", "energy_above_hull_meV_per_atom": 0, "magnetic_order": "none"}, "notes_on_the_results": {"notes": ["Every transition is moved up by 0.80 eV, which without the coupling would make the least direct gap 4.06 eV, as in HSE06. The coupling narrows r²SCAN's least direct gap by 0.43 eV, to 2.83 eV, which the shift makes 3.63 eV. It narrows r²SCAN's band gap by 0.43 eV, and the same change turns the 4.03 eV in HSE06 into 3.60 eV.", "Direct absorption that is under 1 per μm, but can still matter in a thick piece, begins at the least direct gap of 3.63 eV.", "Some polarisation reaches 1 per μm at 3.94 eV, and at 4.23 eV all of them do, a spread of 0.29 eV. By axis, it is first reached at 4.23 eV across c and 3.94 eV along c.", "Up to 11 eV, the mean ε₂, smoothed by 0.1 eV, has peaks of 3.8 at 5.1 eV, 4.8 at 7.1 eV and 5.7 at 8.8 eV.", "Without the coupling, by the same functional and shift, absorption would reach 1 per μm at 4.92 eV, which is 0.89 eV above its band gap of 4.03 eV; the spread between polarisations would be 0.57 eV; the index at 589 nm would be 2.13; the Abbe number would be 32.9; a film's efficiency would be 0.0%."]}, "run_times": {"this_property": ["r²SCAN single point (23 atoms, 36 k-points): 13 s on 4 vCPUs (Intel Xeon).", "r²SCAN single point (23 atoms, 150 k-points): 8 s on 16 vCPUs (Intel Xeon).", "HSE06 single point with band energies (23 atoms, 3×3×3 k-mesh, bands at 3 k-points): 22 s on 16 vCPUs (AMD EPYC).", "r²SCAN+SOC single point with band energies (23 atoms, 36 k-points, with a search for the band edges over many further k-points): 37 s on 16 vCPUs (Intel Xeon).", "r²SCAN+SOC single point with independent-particle optics (23 atoms, 80 k-points, 2,160-point k-mesh for the optics, 276 bands): 14 min on 16 vCPUs (Intel Xeon).", "r²SCAN single point with independent-particle optics (23 atoms, 80 k-points, 2,160-point k-mesh for the optics, 138 bands): 2.0 min on 16 vCPUs (Intel Xeon).", "r²SCAN single point with independent-particle optics (23 atoms, 80 k-points, 138 bands, k·p interpolation between the k-points): 1.7 min on 4 vCPUs (Intel Xeon).", "Together these used 4.7 vCPU-hours."]}}